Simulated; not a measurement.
{"formula": "YNiGe3", "space_group": "Cmmm", "property": "shifts of the vibrations at Γ with pressure", "method": {"name": "harmonic modes at Γ, from force constants by perturbation theory in r²SCAN, in cells with 2% less and more volume, with the shape and atoms relaxed", "program": "The DFT code, with our own scripts for the modes and their slopes", "known_error": "In our only test on a metal, Sb, the slope was nearly twice the measured one, while in 14 insulators without moments, half of 62 measured slopes, all under 10 cm⁻¹ per GPa, were met within 0.4."}, "notes": ["A Grüneisen parameter is −d ln ν/d ln V, and a slope is that times the frequency over the bulk modulus, both at zero pressure and 0 K.", "Under 50 cm⁻¹ neither a Grüneisen parameter nor a slope counts as a value, since a small error in the forces can change them much.", "In our tests, two codes' Grüneisen parameters differed by up to 0.15 for lines above 170 cm⁻¹, and mostly by up to 0.4 for those from 90 to 150, and none under 90 was compared. For a line near 90 cm⁻¹ that pressure softens fast, they were −5.9 and −4.4.", "In our tests on 20 non-magnetic metals in r²SCAN, 1.5 times the k-points along each axis changed the highest line's Grüneisen parameter by 3% or less in 18, and by 10 and 14% in the other two.", "The k-points can move a metal's low modes far: in our tests a denser mesh raised one by half in one metal, and made a large imaginary one real in another."], "caution": "Some of these results are doubtful; see the notes after them.", "values": {"highest_mode_slope_cm-1_per_GPa": 4.8, "highest_mode_gruneisen_parameter": 1.64, "least_gruneisen_parameter_of_modes_from_50_cm-1": 0.9, "modes": [{"frequency_cm-1": 30, "symmetry": "B3g", "allowed_in": "Raman", "gruneisen_parameter": null, "slope_cm-1_per_GPa": null, "kinetic_energy_and_motion": "Ge 88%"}, {"frequency_cm-1": 56, "symmetry": "B3g", "allowed_in": "Raman", "gruneisen_parameter": 2.2, "slope_cm-1_per_GPa": 1.2, "kinetic_energy_and_motion": "Ge 78%, Y 17%"}, {"frequency_cm-1": 57, "symmetry": "B1g", "allowed_in": "Raman", "gruneisen_parameter": 1.8, "slope_cm-1_per_GPa": 1.0, "kinetic_energy_and_motion": "Ge 94%"}, {"frequency_cm-1": 64, "symmetry": "B1u", "allowed_in": "infrared", "gruneisen_parameter": 5.0, "slope_cm-1_per_GPa": 3.0, "kinetic_energy_and_motion": "Ge 71%, Ni 29%"}, {"frequency_cm-1": 67, "symmetry": "B3u", "allowed_in": "infrared", "gruneisen_parameter": 4.1, "slope_cm-1_per_GPa": 2.6, "kinetic_energy_and_motion": "Ge 73%, Ni 27%"}, {"frequency_cm-1": 86, "symmetry": "B1g", "allowed_in": "Raman", "gruneisen_parameter": 1.2, "slope_cm-1_per_GPa": 1.0, "kinetic_energy_and_motion": "Ge 45%, Ni 45%"}, {"frequency_cm-1": 88, "symmetry": "B1u", "allowed_in": "infrared", "gruneisen_parameter": 1.5, "slope_cm-1_per_GPa": 1.3, "kinetic_energy_and_motion": "Ge 76%, Y 17%"}, {"frequency_cm-1": 88, "symmetry": "B3u", "allowed_in": "infrared", "gruneisen_parameter": 1.4, "slope_cm-1_per_GPa": 1.1, "kinetic_energy_and_motion": "Ge 74%, Y 18%"}, {"frequency_cm-1": 88, "symmetry": "B3g", "allowed_in": "Raman", "gruneisen_parameter": 0.9, "slope_cm-1_per_GPa": 0.7, "kinetic_energy_and_motion": "Ge 61%, Ni 38%"}, {"frequency_cm-1": 128, "symmetry": "B1g", "allowed_in": "Raman", "gruneisen_parameter": 2.2, "slope_cm-1_per_GPa": 2.6, "kinetic_energy_and_motion": "Y 80%, Ge 18%"}, {"frequency_cm-1": 132, "symmetry": "Ag", "allowed_in": "Raman", "gruneisen_parameter": 1.9, "slope_cm-1_per_GPa": 2.4, "kinetic_energy_and_motion": "Y 97%"}, {"frequency_cm-1": 143, "symmetry": "B2u", "allowed_in": "infrared", "gruneisen_parameter": 2.1, "slope_cm-1_per_GPa": 2.9, "kinetic_energy_and_motion": "Y 73%, Ge 18%"}, {"frequency_cm-1": 152, "symmetry": "B2u", "allowed_in": "infrared", "gruneisen_parameter": 1.3, "slope_cm-1_per_GPa": 1.9, "kinetic_energy_and_motion": "Ge 99%"}, {"frequency_cm-1": 159, "symmetry": "B3g", "allowed_in": "Raman", "gruneisen_parameter": 1.9, "slope_cm-1_per_GPa": 2.9, "kinetic_energy_and_motion": "Y 77%, Ge 23%"}, {"frequency_cm-1": 166, "symmetry": "B3u", "allowed_in": "infrared", "gruneisen_parameter": 2.0, "slope_cm-1_per_GPa": 3.2, "kinetic_energy_and_motion": "Y 57%, Ge 43%"}, {"frequency_cm-1": 173, "symmetry": "B2u", "allowed_in": "infrared", "gruneisen_parameter": 1.29, "slope_cm-1_per_GPa": 2.1, "kinetic_energy_and_motion": "Ge 94%"}, {"frequency_cm-1": 175, "symmetry": "B1u", "allowed_in": "infrared", "gruneisen_parameter": 1.97, "slope_cm-1_per_GPa": 3.3, "kinetic_energy_and_motion": "Y 57%, Ge 43%"}, {"frequency_cm-1": 180, "symmetry": "Ag", "allowed_in": "Raman", "gruneisen_parameter": 1.75, "slope_cm-1_per_GPa": 3.0, "kinetic_energy_and_motion": "Ni 52%, Ge 48%"}, {"frequency_cm-1": 229, "symmetry": "B1g", "allowed_in": "Raman", "gruneisen_parameter": 2.32, "slope_cm-1_per_GPa": 5.0, "kinetic_energy_and_motion": "Ge 93%"}, {"frequency_cm-1": 266, "symmetry": "Ag", "allowed_in": "Raman", "gruneisen_parameter": 1.35, "slope_cm-1_per_GPa": 3.4, "kinetic_energy_and_motion": "Ge 100%"}, {"frequency_cm-1": 266, "symmetry": "B3g", "allowed_in": "Raman", "gruneisen_parameter": 1.8, "slope_cm-1_per_GPa": 4.6, "kinetic_energy_and_motion": "Ge 50%, Ni 49%; stretches Ni–Ge"}, {"frequency_cm-1": 270, "symmetry": "B1u", "allowed_in": "infrared", "gruneisen_parameter": 1.82, "slope_cm-1_per_GPa": 4.7, "kinetic_energy_and_motion": "Ge 50%, Ni 49%; stretches Ni–Ge"}, {"frequency_cm-1": 271, "symmetry": "B1g", "allowed_in": "Raman", "gruneisen_parameter": 1.54, "slope_cm-1_per_GPa": 4.0, "kinetic_energy_and_motion": "Ge 50%, Ni 49%; stretches Ni–Ge"}, {"frequency_cm-1": 275, "symmetry": "Ag", "allowed_in": "Raman", "gruneisen_parameter": 1.56, "slope_cm-1_per_GPa": 4.1, "kinetic_energy_and_motion": "Ge 97%"}, {"frequency_cm-1": 276, "symmetry": "B3u", "allowed_in": "infrared", "gruneisen_parameter": 1.55, "slope_cm-1_per_GPa": 4.1, "kinetic_energy_and_motion": "Ge 50%, Ni 49%; stretches Ni–Ge"}, {"frequency_cm-1": 286, "symmetry": "B2u", "allowed_in": "infrared", "gruneisen_parameter": 1.7, "slope_cm-1_per_GPa": 4.6, "kinetic_energy_and_motion": "Ni 70%, Ge 30%; stretches Ni–Ge"}, {"frequency_cm-1": 310, "symmetry": "Ag", "allowed_in": "Raman", "gruneisen_parameter": 1.64, "slope_cm-1_per_GPa": 4.8, "kinetic_energy_and_motion": "Ge 53%, Ni 47%; stretches Ni–Ge"}], "bulk_modulus_GPa": 105, "percent_change_of_axes_for_1_percent_of_volume": {"a": 0.36, "b": 0.23, "c": 0.42}}, "structure": {"cell": {"a": 4.073, "b": 21.48, "c": 4.082}, "sites": [["Y", "4i", 0, 0.1685, 0], ["Ni", "4j", 0, 0.39, 0.5], ["Ge", "4i", 0, 0.4428, 0], ["Ge", "4j", 0, 0.0574, 0.5], ["Ge", "4j", 0, 0.2837, 0.5]], "relaxed_in": "r²SCAN", "starting_structure": "a calculated one from the Materials Project"}, "ground_state": {"method": "r²SCAN", "program": "dft", "energy_above_hull_meV_per_atom": 0, "magnetic_order": "none"}, "notes_on_the_results": {"notes": ["If it's really a metal, free electrons largely hide the infrared lines.", "A separate calculation of its harmonic spectrum, by frozen waves, found no imaginary mode at its own wavevectors."]}, "run_times": {"this_property": ["r²SCAN relaxation in a fixed cell, 6 runs (10 atoms, 560 k-points): from 14 s (2 steps) to 22 s (4 steps) on 16 vCPUs (AMD EPYC), summing to 1.9 min.", "r²SCAN DFPT Γ-point phonons with their ground state, 3 runs (10 atoms, 560 k-points): 34 to 36 min each on 16 vCPUs (AMD EPYC), summing to 1.7 h.", "Together these used 28 vCPU-hours."]}}